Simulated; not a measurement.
{"formula": "Li6LaPd2", "space_group": "P4/mmm", "property": "Bader charges", "method": {"name": "r²SCAN, with Bader's analysis of the density", "program": "our DFT code", "known_error": "In our tests on over 100 crystals, our DFT code's and VASP's mean charges of an element differed by 0.01 e in the median, and by about 0.3 e at most, in perchlorates, where our DFT code's match a calculation with all the electrons."}, "notes": ["A Bader charge is not an oxidation state: in a salt it's usually smaller, and in an alloy it also counts how the atoms share the space.", "Our own script averages the atoms' charges, and gives any maximum of the density on a bond between two like atoms of a non-metal or metalloid to those atoms.", "Electrons between the atoms, as in an electride, count as an atom's unless the density has a maximum there."], "values": {"mean_charges_e": {"Li": 0.83, "La": 1.49, "Pd": -2.06}, "mean_basin_volumes_Å3": {"Li": 4.4, "La": 23.4, "Pd": 41.9}, "electrons_outside_the_atoms_per_formula_unit": 2.36}, "structure": {"cell": {"a": 4.028, "c": 10.909}, "sites": [["Li", "1a", 0, 0, 0], ["Li", "1c", 0.5, 0.5, 0], ["Li", "4i", 0, 0.5, 0.2196], ["La", "1b", 0, 0, 0.5], ["Pd", "2h", 0.5, 0.5, 0.3762]], "relaxed_in": "r²SCAN", "starting_structure": "a calculated one from the Alexandria database"}, "ground_state": {"method": "r²SCAN", "program": "our DFT code", "energy_above_hull_meV_per_atom": 6, "magnetic_order": "none"}, "notes_on_the_results": {"notes": ["The density has maxima away from the nuclei, whose 2.36 electrons per formula unit belong to no atom.", "The basins leave out 24% of the cell, where the density is under 0.001 electrons per bohr³ or belongs to no atom."]}, "run_times": {"this_property": ["Our DFT code, r²SCAN single point with Bader charges (9 atoms, 486 k-points): 23 s on 4 vCPUs (Intel Xeon)."]}}